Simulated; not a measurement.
{"formula": "ZnWN2", "space_group": "P6_3/mmc", "property": "lattice thermal conductivity", "of": {"temperature_K": 300}, "method": {"name": "the phonons' Boltzmann equation with three-phonon, four-phonon and isotope scattering, and wave-like tunnelling between branches, on forces from r²SCAN", "program": "The DFT code, phono3py 4.13 and FourPhonon 1.3, with our own scripts for the force constants", "known_error": "In our test of r²SCAN near 300 K on 44 crystals that are bonded in three dimensions, it lay typically 13% above single crystals' measured values and 50% above polycrystals', and one in ten was off by a factor of 2."}, "notes": ["The crystal is taken as perfectly ordered, and any mixing of its elements on one kind of site, as in a solid solution, would usually lower the conductivity, and greatly if their masses differ widely.", "The conductivity is a mean over directions, for the perfect lattice as it is at 0 K, whether or not that survives to this temperature.", "The force constants were fitted to the forces in 78 randomly displaced supercells, with Born charges found by perturbation theory with r²SCAN.", "The strongest bonds set the cubic forces' share, which says little of a loosely held atom.", "The carriers' medians are weighted by the heat that each mode carries, and that of the free path needn't be the product of the other two. These medians follow whichever modes still carry the heat, so more scattering can raise them.", "The carriers' speed along a direction is only its part that way, and the figures that name no direction are of the mean.", "Branches are counted from the lowest at each wavevector.", "The phonons' mesh has 1,445 wavevectors, and a listed mode's share of the heat is that of all its equivalent wavevectors together. The modes nearest Γ also stand for the longer waves that the mesh misses, so their shares, and those of the lowest frequencies, depend on the mesh. The four-phonon rates are sampled at random, so the lifetime and share of a mode that is scattered mostly that way can be far off.", "Tunnelling between branches is in the conductivity, and is left out of the shares of the heat and of the medians.", "The grains' walls are taken to scatter every phonon. The values by axis within one grain have the bulk crystal's tunnelling.", "Wavevectors q are in the reciprocal axes of the conventional cell.", "The values leave out spin–orbit coupling."], "caution": "Some of these results are doubtful; see the notes after them.", "structure": {"cell": {"a": 2.904, "c": 10.768}, "sites": [["Zn", "2a", 0, 0, 0], ["W", "2c", "1/3", "2/3", 0.25], ["N", "4f", "1/3", "2/3", 0.6294]], "relaxed_in": "r²SCAN", "starting_structure": "a calculated one from the Open Quantum Materials Database"}, "values": {"conductivity_W_per_m_K": 17, "conductivity_by_axis_W_per_m_K": {"a": 22, "b": 22, "c": 6.9}, "isotopically_pure_conductivity_W_per_m_K": 18, "conductivity_in_100_nm_grains_W_per_m_K": 13, "conductivity_by_axis_within_one_100_nm_grain_W_per_m_K": {"a": 18, "b": 18, "c": 5.1}, "frequency_below_which_heat_is_carried_in_100_nm_grains_cm-1": {"50%": 150, "90%": 236}, "percent_of_heat_by_the_lowest_three_branches_in_100_nm_grains": 23, "lattice_thermal_diffusivity_mm2_per_s": 5.4, "isochoric_heat_capacity_MJ_per_m3_K": 3.17, "heat_carriers": {"median_free_path_nm": 20, "median_speed_km_per_s": 2.8, "median_lifetime_ps": 6.2, "percent_of_heat_capacity_that_carries_half_the_heat": 7.3}, "heat_carriers_along_the_best_direction": {"median_speed_km_per_s": 2.2, "median_lifetime_ps": 5.9, "percent_of_heat_capacity_that_carries_half_the_heat": 4.5}, "heat_carriers_along_the_worst_direction": {"median_speed_km_per_s": 2.3, "median_lifetime_ps": 8.0, "percent_of_heat_capacity_that_carries_half_the_heat": 0.73}, "frequency_below_which_heat_is_carried_cm-1": {"50%": 145, "90%": 232}, "percent_of_heat_by_frequency_cm-1": {"0 to 50": 6, "50 to 100": 18, "100 to 150": 30, "150 to 200": 27, "200 to 250": 14, "250 to 300": 2, "over 300": 3}, "percent_of_heat_by_branch": {"1": 7, "2": 8, "3": 12, "4": 8, "5": 10, "6": 10, "7 to 24": 45}, "modes_that_carry_the_most_heat": [{"branch": 3, "at": "q = (1/17, 0, 0)", "equivalent_wavevectors": 6, "frequency_cm-1": 54, "speed_km_per_s": 6.8, "lifetime_ps": 33, "percent_of_heat": 3.8}, {"branch": 2, "at": "q = (1/17, 0, 1/5)", "equivalent_wavevectors": 12, "frequency_cm-1": 39, "speed_km_per_s": 4.3, "lifetime_ps": 22, "percent_of_heat": 1.6}, {"branch": 4, "at": "q = (1/17, 0, 1/5)", "equivalent_wavevectors": 12, "frequency_cm-1": 60, "speed_km_per_s": 6.1, "lifetime_ps": 9.7, "percent_of_heat": 1.5}, {"branch": 2, "at": "q = (1/17, 0, 0)", "equivalent_wavevectors": 6, "frequency_cm-1": 31, "speed_km_per_s": 3.8, "lifetime_ps": 38, "percent_of_heat": 1.3}, {"branch": 3, "at": "q = (0, 0, 1/5)", "equivalent_wavevectors": 2, "frequency_cm-1": 41, "speed_km_per_s": 6.4, "lifetime_ps": 41, "percent_of_heat": 1.1}, {"branch": 9, "at": "q = (2/17, 1/17, 2/5)", "equivalent_wavevectors": 24, "frequency_cm-1": 150, "speed_km_per_s": 4.5, "lifetime_ps": 8.5, "percent_of_heat": 1.0}, {"branch": 10, "at": "q = (3/17, 1/17, 1/5)", "equivalent_wavevectors": 24, "frequency_cm-1": 183, "speed_km_per_s": 4.1, "lifetime_ps": 10, "percent_of_heat": 1.0}, {"branch": 8, "at": "q = (2/17, 1/17, 0)", "equivalent_wavevectors": 12, "frequency_cm-1": 144, "speed_km_per_s": 4.2, "lifetime_ps": 16, "percent_of_heat": 0.8}], "heat_capacity_weighted_anharmonic_linewidth_percent_of_frequency": 1.2, "cubic_forces_at_classical_thermal_displacements_percent_of_harmonic": 11, "four_phonon_percent_of_heat_carrying_phonons_scattering": 20, "tunnelling_percent_of_conductivity": 1}, "ground_state": {"method": "r²SCAN", "program": "dft", "energy_above_hull_meV_per_atom": 35, "magnetic_order": "none"}, "notes_on_the_results": {"notes": ["The conductivity would be 45% higher without four-phonon scattering, and 16% lower in the relaxation-time approximation. The rise without four-phonon scattering is more than those collisions' share suggests, partly since it rests on modes with little other scattering, which are sampled coarsely.", "Our own correction for the longest sound waves, which phono3py's mesh samples poorly, gives 5% of the conductivity.", "By the fitted force constants, the lowest optical mode at Γ is 53 cm⁻¹, moving the atoms mostly perpendicular to c, with 87% of its kinetic energy on W and 13% on N; and the lowest mode of the waves that double the cell, at A, is 35 cm⁻¹, moving the atoms mostly perpendicular to c, with 70% of its kinetic energy on W, 20% on Zn and 11% on N. Under 40 cm⁻¹ the fit can be off by tens of cm⁻¹, and can hide a weak instability.", "A separate calculation of its harmonic spectrum, by frozen waves, found no imaginary mode at its own wavevectors.", "The remaining notes are on the crystal's structure and ground state.", "Another structure of this formula, one built by analogy with a form of ZnMoN₂, in space group P6_3mc, lies 24 meV per atom below the crystal.", "In r²SCAN, a gap as narrow as this crystal's is often half the real one, or less."]}, "run_times": {"this_property": ["Drawing of randomly displaced supercells: 1 s on 4 vCPUs (AMD EPYC).", "r²SCAN single point, 44 runs: from 8 s to 20 s (both of those: 40 atoms, 24 k-points) on 16 vCPUs (AMD EPYC), summing to 10 min.", "r²SCAN single point, 38 runs: from 14 s (24 atoms, 32 k-points) to 28 s (32 atoms, 24 k-points) on 4 vCPUs (AMD EPYC), summing to 14 min.", "r²SCAN DFPT permittivity and Born charges with their ground state (8 atoms, 243 k-points, further k-points of its own for the field's response): 18 s on 4 vCPUs (AMD EPYC).", "phono3py and FourPhonon, phonon Boltzmann transport with three-phonon scattering and randomly sampled four-phonon processes, after a fit of force constants to given forces (8 atoms, 1,445 three-phonon q-points): 4.9 min on 16 vCPUs (AMD EPYC).", "Together these used 4.9 vCPU-hours."]}}